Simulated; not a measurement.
{"formula": "TiV2O7", "space_group": "Pa-3", "property": "refractive index and optical absorption", "method": {"name": "r²SCAN by independent particles, moved to HSE06's gap, without excitons, local fields, phonons or spin–orbit coupling", "program": "dft", "known_error": "In our tests on 54 crystals with direct gaps over 1.2 eV, it missed the refractive index measured below the gap by 3% on average, while Abbe numbers were about a quarter too high, and absorption near the edge was often only half the measured."}, "notes": ["The onsets share the error of HSE06's gap. In our tests on 25 oxides of early transition metals to which it gave 2 to 4 eV, HSE06 missed the measured gap, mostly an edge of absorption, by 0.4 eV on average, and was usually too wide.", "The remaining notes are on the crystal's structure and ground state.", "In our tests on thirteen oxides of pentavalent V, the gap in r²SCAN was from 13% narrower than the measured one to 30% wider, and more often wider."], "values": {"refractive_index_at_long_wavelengths": 2.13, "electronic_permittivity": 4.54, "refractive_index_at_589_nm": 2.25, "abbe_number": 13, "onset_of_direct_absorption_at_1_per_μm_eV": 3.6, "onset_above_band_gap_eV": 0.17, "onset_of_direct_absorption_at_10_per_μm_eV": 3.86, "direct_absorption_at_589_nm_per_μm": 0, "efficiency_of_an_ideal_solar_cell_0.5_μm_thick_by_direct_absorption_percent": 1.0}, "structure": {"cell": {"a": 8.566}, "sites": [["Ti", "4a", 0, 0, 0], ["V", "8c", 0.3812, 0.3812, 0.3812], ["O", "4b", 0.5, 0.5, 0.5], ["O", "24d", 0.0643, 0.6933, 0.4013]], "relaxed_in": "r²SCAN", "starting_structure": "a calculated one from the Materials Project"}, "ground_state": {"method": "r²SCAN", "program": "dft", "energy_above_hull_meV_per_atom": 0, "magnetic_order": "none"}, "notes_on_the_results": {"notes": ["Every transition is moved up by 1.03 eV, which makes the least direct gap 3.45 eV, as in HSE06. That is also its band gap, to within 0.02 eV.", "The transition across r²SCAN's least direct gap, at Γ, is forbidden or nearly so: its Kane energy 2|p|²/m is under 0.01 eV. The first transition at that point whose mean Kane energy is 1 eV or more lies 0.35 eV higher.", "Up to 10 eV, the mean ε₂, smoothed, has peaks of 6.9 at 4.6 eV, 7.5 at 5.2 eV and 3.8 at 8.6 eV."]}, "run_times": {"this_property": ["HSE06 single point with band energies (40 atoms, 3×3×3 k-mesh, bands at 1 k-point): 29 s on 32 vCPUs (AMD EPYC).", "r²SCAN single point with independent-particle optics (40 atoms, 32 k-points, 189 empty bands): 2.5 min on 16 vCPUs (AMD EPYC).", "r²SCAN single point with independent-particle optics (40 atoms, 32 k-points, 1 k-point for the optics, 119 empty bands): 44 s on 4 vCPUs (AMD EPYC).", "Together these used 59 vCPU-minutes."]}}